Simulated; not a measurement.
{"formula": "NaZnSb", "space_group": "P4/nmm", "property": "Mössbauer parameters", "of": {"nucleus": "121Sb"}, "method": {"name": "r²SCAN", "program": "dft", "known_error": "In our tests its isomer shifts missed 16 measured ones by 0.5 mm/s on average, and its quadrupole couplings missed 83 measured ones of various elements, three of them Sb's, by 10% in the median."}, "notes": ["The parameters are for atoms at rest. Velocities are for the γ ray of 37.13 keV. The coupling is eQVzz, for the ground level's tabulated quadrupole moment Q of −543 mb (Stone, IAEA, INDC(NDS)-0833, 2021).", "The isomer shift is against InSb, from the density at the nucleus by a straight line that is fitted to the measured shifts of 16 sites. In our tests that line put InSb itself at +0.47 mm/s, and not at zero. How well it ranks similar crystals hasn't been tested.", "Spin–orbit coupling is left out, which can move the gradients at and beside Sb. In our tests it moved some heavy elements' by next to nothing, and Bi's in Bi₂Se₃ by over half.", "The remaining notes are on the crystal's structure and ground state.", "A real form can lie above another if it is made at high pressure or temperature. DFT can also misrank two forms, as r²SCAN puts rutile above anatase, and hcp Co above bcc."], "caution": "Some of these results are doubtful; see the notes after them.", "values": {"sites": {"Sb": {"isomer_shift_mm_per_s": 0.73, "quadrupole_coupling_mm_per_s": 0.3, "Vzz_1e21_V_per_m2": -0.69, "asymmetry": 0, "Vzz_axis": "along c"}}}, "structure": {"origin_choice": 2, "cell": {"a": 4.42, "c": 7.443}, "sites": [["Na", "2c", 0.25, 0.25, 0.3434], ["Zn", "2a", 0.75, 0.25, 0], ["Sb", "2c", 0.25, 0.25, 0.7778]], "relaxed_in": "r²SCAN", "starting_structure": "a measured one from the Crystallography Open Database"}, "ground_state": {"method": "r²SCAN", "program": "dft", "energy_above_hull_meV_per_atom": 9, "magnetic_order": "none"}, "notes_on_the_results": {"notes": ["At Sb, a coarser mesh of k-points changes the quadrupole coupling by 0.06 mm/s.", "By Löwdin's projections, Sb's valence shell holds 1.78 s and 4.64 p electrons, of which the p orbital along the axis of Vzz holds 1.57 electrons, and the two across it 1.53 each on average. These counts move charge from anions to cations, so they compare only between sites with like neighbours, and to about 0.03 electron. In our tests an imbalance of under 0.2 electron followed the gradient poorly. In a few test crystals an s electron was worth about −19 mm/s of shift, and a p electron +1.", "The remaining notes are on the crystal's structure and ground state.", "The crystal lies 9 meV per atom above another structure of this formula, one built by analogy with a form of NaCdSb, in space group Pnma."]}, "run_times": {"this_property": ["r²SCAN single point with electric field gradients (6 atoms, 2,704 k-points): 9 s on 16 vCPUs (AMD EPYC).", "r²SCAN single point with electric field gradients (6 atoms, 1,200 k-points): 13 s on 4 vCPUs (AMD EPYC).", "r²SCAN single point (6 atoms, 640 k-points): 16 s on 4 vCPUs (AMD EPYC).", "Together these used 4.3 vCPU-minutes."]}}